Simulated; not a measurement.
{"formula": "BeCdSn2As4", "space_group": "I-4", "property": "lattice thermal conductivity", "of": {"temperature_K": 600}, "method": {"name": "the phonons' Boltzmann equation with three-phonon, four-phonon and isotope scattering, and wave-like tunnelling between branches, on forces from r²SCAN+rVV10", "program": "The DFT code, phono3py 4.13 and FourPhonon 1.3, with our own scripts for the force constants", "known_error": "In our test of r²SCAN near 300 K on 44 crystals that are bonded in three dimensions, it lay typically 13% above single crystals' measured values and 50% above polycrystals', and one in ten was off by a factor of 2."}, "notes": ["Be and Cd are ordered here on sites with like surroundings, over which a real sample may mix them at random. The conductivity is the ordered model's. Scattering by disorder is left out, so the disordered alloy's may be several times lower, above all where it mixes unlike masses.", "The conductivity is a mean over directions, for the perfect lattice as it is at 0 K, whether or not that survives to this temperature.", "The force constants were fitted to the forces in 178 randomly displaced supercells, with Born charges found by perturbation theory with r²SCAN.", "The strongest bonds set the cubic forces' share, which says little of a loosely held atom.", "The carriers' medians are weighted by the heat that each mode carries, and that of the free path needn't be the product of the other two. These medians follow whichever modes still carry the heat, so more scattering can raise them.", "Branches are counted from the lowest at each wavevector.", "The phonons' mesh has 1,210 wavevectors, and a listed mode's share of the heat is that of all its equivalent wavevectors together. The modes nearest Γ also stand for the longer waves that the mesh misses, so their shares, and those of the lowest frequencies, depend on the mesh. The four-phonon rates are sampled at random, so the lifetime and share of a mode that is scattered mostly that way can be far off.", "Tunnelling between branches is in the conductivity, and is left out of the shares of the heat and of the medians.", "The grains' walls are taken to scatter every phonon. The values by axis within one grain have the bulk crystal's tunnelling.", "An element's sites are numbered in the order in which the structure lists them.", "Wavevectors q are in the reciprocal axes of the conventional cell.", "The values leave out spin–orbit coupling.", "The remaining notes are on the crystal's structure and ground state.", "With spin–orbit coupling a gap in r²SCAN+rVV10 is usually too narrow, so it needn't be nearer the real one than the gap without."], "caution": "The crystal's structure or ground state is in some doubt; see the notes after the results.", "values": {"conductivity_W_per_m_K": 5.2, "conductivity_by_axis_W_per_m_K": {"a": 5.5, "b": 5.5, "c": 4.6}, "isotopically_pure_conductivity_W_per_m_K": 5.3, "conductivity_in_100_nm_grains_W_per_m_K": 2.8, "conductivity_by_axis_within_one_100_nm_grain_W_per_m_K": {"a": 3.0, "b": 3.0, "c": 2.3}, "frequency_below_which_heat_is_carried_in_100_nm_grains_cm-1": {"50%": 49, "90%": 109}, "percent_of_heat_by_the_lowest_three_branches_in_100_nm_grains": 64, "lattice_thermal_diffusivity_mm2_per_s": 3.2, "isochoric_heat_capacity_MJ_per_m3_K": 1.63, "heat_carriers": {"median_free_path_nm": 85, "median_speed_km_per_s": 2.0, "median_lifetime_ps": 34, "percent_of_heat_capacity_that_carries_half_the_heat": 0.72}, "frequency_below_which_heat_is_carried_cm-1": {"50%": 37, "90%": 87}, "percent_of_heat_by_frequency_cm-1": {"0 to 20": 13, "20 to 40": 41, "40 to 60": 25, "60 to 80": 8, "80 to 100": 6, "100 to 120": 2, "over 120": 4}, "percent_of_heat_by_branch": {"1": 30, "2": 23, "3": 26, "4": 2, "5": 4, "6": 2, "7 to 24": 13}, "modes_that_carry_the_most_heat": [{"branch": 3, "at": "q = (1/11, 0, 0)", "equivalent_wavevectors": 4, "frequency_cm-1": 21, "speed_km_per_s": 4.0, "lifetime_ps": 160, "percent_of_heat": 6.3}, {"branch": 1, "at": "q = (1/11, 0, 1/5)", "equivalent_wavevectors": 8, "frequency_cm-1": 16, "speed_km_per_s": 2.0, "lifetime_ps": 220, "percent_of_heat": 3.8}, {"branch": 3, "at": "q = (1/11, 0, 1/5)", "equivalent_wavevectors": 8, "frequency_cm-1": 34, "speed_km_per_s": 4.2, "lifetime_ps": 45, "percent_of_heat": 3.5}, {"branch": 1, "at": "q = (1/11, 0, 0)", "equivalent_wavevectors": 4, "frequency_cm-1": 14, "speed_km_per_s": 2.6, "lifetime_ps": 200, "percent_of_heat": 3.3}, {"branch": 3, "at": "q = (0, 0, 1/5)", "equivalent_wavevectors": 2, "frequency_cm-1": 24, "speed_km_per_s": 4.1, "lifetime_ps": 130, "percent_of_heat": 3.0}, {"branch": 2, "at": "q = (1/11, 0, 0)", "equivalent_wavevectors": 4, "frequency_cm-1": 14, "speed_km_per_s": 2.7, "lifetime_ps": 140, "percent_of_heat": 2.5}, {"branch": 3, "at": "q = (1/11, 1/11, 0)", "equivalent_wavevectors": 4, "frequency_cm-1": 33, "speed_km_per_s": 4.2, "lifetime_ps": 66, "percent_of_heat": 2.4}, {"branch": 3, "at": "q = (1/11, 1/11, 1/5)", "equivalent_wavevectors": 8, "frequency_cm-1": 43, "speed_km_per_s": 4.3, "lifetime_ps": 32, "percent_of_heat": 2.2}], "heat_capacity_weighted_anharmonic_linewidth_percent_of_frequency": 1.7, "cubic_forces_at_classical_thermal_displacements_percent_of_harmonic": 25, "four_phonon_percent_of_heat_carrying_phonons_scattering": 23, "tunnelling_percent_of_conductivity": 2}, "structure": {"cell": {"a": 5.817, "c": 11.733}, "sites": [["Be", "2a", 0, 0, 0], ["Cd", "2c", 0, 0.5, 0.25], ["Sn", "2b", 0, 0, 0.5], ["Sn", "2d", 0, 0.5, 0.75], ["As", "8g", 0.2238, 0.2248, 0.8854]], "relaxed_in": "r²SCAN+rVV10", "starting_structure": "a calculated one from the Open Quantum Materials Database"}, "ground_state": {"method": "r²SCAN+rVV10", "program": "dft", "energy_above_hull_meV_per_atom": 22, "magnetic_order": "none"}, "notes_on_the_results": {"notes": ["The conductivity would be 35% higher without four-phonon scattering, and 1% lower in the relaxation-time approximation.", "Our own correction for the longest sound waves, which phono3py's mesh samples poorly, gives 14% of the conductivity.", "Tunnelling isn't calculated again for the mean values without four-phonon scattering, with one isotope of each element and in grains, but is held at 0.08 W/(m K).", "By the fitted force constants, the lowest optical mode at Γ is 61 cm⁻¹, moving the atoms mostly perpendicular to c, with 37% of its kinetic energy on As, 31% on Sn (27% on Sn1) and 30% on Cd; and the lowest mode of the waves that double the cell, at q = (1/2, 1/2, 0), is 43 cm⁻¹, moving the atoms mostly perpendicular to c, with 41% of its kinetic energy on Cd, 34% on As and 25% on Sn (25% on Sn2).", "A separate calculation of its harmonic spectrum, by frozen waves, found no imaginary mode at its own wavevectors.", "The remaining notes are on the crystal's structure and ground state.", "In r²SCAN+rVV10, a gap as narrow as this crystal's is often half the real one, or less."]}, "run_times": {"this_property": ["Drawing of randomly displaced supercells: 1 s on 4 vCPUs (Intel Xeon).", "r²SCAN+rVV10 single point, 182 runs: from 16 s (24 atoms, 36 k-points) to 71 s (40 atoms, 60 k-points) on 16 vCPUs, summing to 87 min.", "r²SCAN DFPT permittivity and Born charges with their ground state (8 atoms, 200 k-points, further k-points of its own for the field's response): 1.8 min on 16 vCPUs (AMD EPYC).", "phono3py and FourPhonon, phonon Boltzmann transport with three-phonon scattering and randomly sampled four-phonon processes, after a fit of force constants to given forces (8 atoms, 1,210 three-phonon q-points): 4.6 min on 16 vCPUs (AMD EPYC).", "Together these used 25 vCPU-hours."]}}